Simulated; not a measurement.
{"formula": "InGaSeS", "space_group": "P-3m1", "property": "spin–orbit splittings at the band edges", "method": {"name": "r²SCAN with spin–orbit coupling", "program": "dft", "known_error": "In our tests on 11 semiconductors with no atom heavier than tellurium, r²SCAN's split-off energies were typically 5% under the measured ones (in Carrier and Wei, arXiv:cond-mat/0403409), while its gaps are usually too narrow, and its spin splittings have had only one test against measurement (Sakano et al., arXiv:1205.3005)."}, "notes": ["The bands, and so the gap, were made self-consistent with spin–orbit coupling, with no atom moved.", "The crystal has an inversion, which with time reversal keeps every level twofold, so no band's spins are split.", "The remaining notes are on the crystal's structure and ground state.", "The gap in r²SCAN+rVV10 is typically 20 to 30% too narrow, by our tests."], "values": {"r²SCAN_gap_without_the_coupling_eV": 1.3, "r²SCAN_gap_with_the_coupling_eV": 1.3, "valence_top_at": "Γ", "conduction_bottom_at": "Γ", "valence_spin_splitting_meV": 0, "valence_spin_splitting_coefficient_α_eV_Å": 0, "conduction_spin_splitting_meV": 0, "conduction_spin_splitting_coefficient_α_eV_Å": 0}, "structure": {"cell": {"a": 3.807, "c": 16.26}, "sites": [["In", "2d", "1/3", "2/3", 0.1681], ["Ga", "2d", "1/3", "2/3", 0.329], ["Se", "2d", "1/3", "2/3", 0.6008], ["S", "2d", "1/3", "2/3", 0.9059]], "relaxed_in": "r²SCAN+rVV10", "starting_structure": "a calculated one, made by putting other elements into a structure from the Materials Project or the Crystallography Open Database and relaxing it with the learned potential PET-OMat"}, "ground_state": {"method": "r²SCAN+rVV10", "program": "dft", "energy_above_hull_meV_per_atom": 41, "magnetic_order": "none"}, "notes_on_the_results": {"notes": ["Without the coupling, neither edge is a threefold level that lies clear of the other bands, so no split-off energy is given."]}, "run_times": {"this_property": ["r²SCAN single point, 2 runs (8 atoms): 11 s (72 k-points) and 12 s (225 k-points) on 4 vCPUs.", "r²SCAN single point with band energies, 2 runs (8 atoms, 72 k-points): 7 s (bands at 3 k-points) and 12 s (bands at 38 k-points) on 4 vCPUs (AMD EPYC).", "r²SCAN+SOC single point with band energies (8 atoms, 72 k-points, with a search for the band edges over many further k-points): 9 s on 16 vCPUs (AMD EPYC).", "Together these used 5.2 vCPU-minutes."]}}